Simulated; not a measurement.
{"formula": "Mn6NiPt", "space_group": "P4/mmm", "property": "Bader charges", "method": {"name": "r²SCAN, with Bader's analysis of the density", "program": "our DFT code", "known_error": "In our tests on over 100 crystals, our DFT code's and VASP's mean charges of an element differed by 0.01 e in the median, and by about 0.3 e at most, in perchlorates, where our DFT code's match a calculation with all the electrons."}, "notes": ["Sites are numbered by element in the order of the structure's list, and are given only where an element's atoms differ by 0.05 e or more.", "A Bader charge is not an oxidation state: in a salt it's usually smaller, and in an alloy it also counts how the atoms share the space.", "Our own script averages the atoms' charges, and gives any maximum of the density on a bond between two like atoms of a non-metal or metalloid to those atoms.", "Electrons between the atoms, as in an electride, count as an atom's unless the density has a maximum there.", "The values leave out spin–orbit coupling.", "The remaining notes are on the crystal's structure and ground state.", "r²SCAN can give a metal moments that are too large, or that the real one lacks, and can choose the wrong order.", "r²SCAN's large moments on Mn made several metals' volumes over 5% too large in our tests."], "caution": "The crystal's structure or ground state is in some doubt; see the notes after the results.", "structure": {"cell": {"a": 3.754, "c": 7.824}, "sites": [["Mn", "1a", 0, 0, 0], ["Mn", "1b", 0, 0, 0.5], ["Mn", "4i", 0, 0.5, 0.243], ["Ni", "1c", 0.5, 0.5, 0], ["Pt", "1d", 0.5, 0.5, 0.5]], "relaxed_in": "r²SCAN", "starting_structure": "a calculated one from the Alexandria database"}, "values": {"mean_charges_e": {"Mn": 0.39, "Ni": -0.76, "Pt": -1.59}, "charges_of_unlike_sites_e": {"Mn1": 0.27, "Mn2": 0.61, "Mn3": 0.37}, "mean_basin_volumes_Å3": {"Mn": 12.3, "Ni": 14.9, "Pt": 21.3}}, "ground_state": {"method": "r²SCAN", "program": "our DFT code", "energy_above_hull_meV_per_atom": 17, "magnetic_order": "ferrimagnetic"}, "notes_on_the_results": {"notes": ["The remaining notes are on the crystal's structure and ground state.", "A non-collinear magnetic order, of which none was calculated, is likely to be lower."]}, "run_times": {"this_property": ["Our DFT code, r²SCAN single point with Bader charges (8 atoms, 784 k-points, spin-polarised): 2.2 min on 4 vCPUs (AMD EPYC)."]}}